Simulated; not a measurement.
{"formula": "Ni2Rh4IrPt", "space_group": "P4/mmm", "property": "plasma frequency and Fermi velocity", "method": {"name": "r²SCAN", "program": "The DFT code and BoltzTraP2 26.3.1", "known_error": "In our tests on 28 metals, its plasma frequencies missed the measured ones by 13% in the median and were mostly too high, most of all in the magnets Fe and FeSn, at 1.7 and 2.6 times the measured."}, "notes": ["BoltzTraP2 interpolated the bands from 2916 irreducible k-points. The sums over the Fermi surface are at 300 K, without spin–orbit coupling. The plasma frequency is Drude's, unscreened. All electrons are taken to have one mean free path λ, which isn't calculated. Correlations that make electrons heavier are left out.", "These are the figures of the magnetic order that is given, and can change much with that order.", "The remaining notes are on the crystal's structure and ground state.", "r²SCAN can give a metal moments that are too large, or that the real one lacks, and can choose the wrong order."], "values": {"plasma_frequency_eV": 5.38, "rms_fermi_velocity_1e5_m_per_s": 3.46, "resistivity_times_mean_free_path_1e-16_ohm_m2": 6.93, "lowest_plasma_frequency_eV": 4.31, "highest_plasma_frequency_eV": 5.84, "resistivity_times_mean_free_path_along_best_axis_1e-16_ohm_m2": 6.06, "resistivity_times_mean_free_path_along_worst_axis_1e-16_ohm_m2": 9.71, "spin_polarisation_of_current_percent": -34}, "structure": {"cell": {"a": 3.757, "c": 7.561}, "sites": [["Ni", "1a", 0, 0, 0], ["Ni", "1d", 0.5, 0.5, 0.5], ["Rh", "4i", 0, 0.5, 0.255], ["Ir", "1b", 0, 0, 0.5], ["Pt", "1c", 0.5, 0.5, 0]], "relaxed_in": "r²SCAN", "starting_structure": "a calculated one from the Alexandria database"}, "ground_state": {"method": "r²SCAN", "program": "dft", "energy_above_hull_meV_per_atom": 35, "magnetic_order": "ferromagnetic"}, "notes_on_the_results": {"notes": ["The plasma frequency is 5.84 eV in the ab plane and 4.31 along c, with a root mean square of 5.38.", "The resistivity times λ is 6.06 × 10⁻¹⁶ Ω m² in the ab plane and 9.71 along c, with a harmonic mean of 6.93.", "The mean plasma frequency is 3.09 eV for the majority spin and 4.40 eV for the minority spin, which add in squares. In these sums the two spins have 0.55 and 0.68 states per eV and atom, with root-mean-square velocities of 2.98 and 3.81 × 10⁵ m/s. With one relaxation time, the current's spin polarisation is 34%, in favour of the minority spin."]}, "run_times": {"this_property": ["r²SCAN single point with band energies, 16 runs (8 atoms, 800 k-points, spin-polarised): from 10 s (bands at 75 k-points) to 26 s (bands at 320 k-points) on 16 vCPUs (AMD EPYC), summing to 5.6 min.", "BoltzTraP2, band interpolation and Boltzmann transport, 5 runs (8 atoms, 23 bands): from 8 s (75 irreducible k-points) to 93 s (2,916 irreducible k-points) on 4 vCPUs (AMD EPYC), summing to 2.4 min.", "Together these used 1.7 vCPU-hours."]}}